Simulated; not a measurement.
{"formula": "Sr4Nb2O9", "space_group": "P1", "property": "spin–orbit splittings at the band edges", "method": {"name": "r²SCAN with spin–orbit coupling", "program": "dft", "known_error": "In our tests on 11 semiconductors with no atom heavier than tellurium, r²SCAN's split-off energies were typically 5% under the measured ones (in Carrier and Wei, arXiv:cond-mat/0403409), while its gaps are usually too narrow, and its spin splittings have had only one test against measurement (Sakano et al., arXiv:1205.3005)."}, "notes": ["The bands, and so the gap, were made self-consistent with spin–orbit coupling, with no atom moved.", "Coordinates of k are in the reciprocal axes of the conventional cell.", "The remaining notes are on the crystal's structure and ground state.", "The gap in r²SCAN is typically 20 to 30% too narrow, by our tests."], "caution": "The crystal's structure or ground state is in some doubt; see the notes after the results.", "values": {"r²SCAN_gap_without_the_coupling_eV": 2.35, "r²SCAN_gap_with_the_coupling_eV": 2.34, "valence_top_at": "zone-boundary point k = (0.5, 0.5, 0.5)", "conduction_bottom_at": "Γ", "valence_spin_splitting_meV": 0, "valence_spin_splitting_coefficient_α_eV_Å": "under 0.05", "conduction_spin_splitting_meV": 0, "conduction_spin_splitting_coefficient_α_eV_Å": "under 0.05"}, "structure": {"cell": {"a": 5.833, "b": 5.82, "c": 14.698, "alpha": 89.24, "beta": 88.17, "gamma": 59.99}, "sites": [["Sr", "1a", 0, 0, 0], ["Sr", "1a", -0.0026, -0.0077, 0.7401], ["Sr", "1a", 0.3098, 0.3381, 0.3152], ["Sr", "1a", 0.3277, 0.327, 0.8259], ["Sr", "1a", 0.6143, 0.6957, 0.4152], ["Sr", "1a", 0.6274, 0.6641, 0.1566], ["Sr", "1a", 0.6444, 0.6934, 0.6544], ["Sr", "1a", 0.9227, 0.0426, 0.4934], ["Nb", "1a", 0.3142, 0.3306, 0.0753], ["Nb", "1a", 0.2934, 0.3478, 0.5795], ["Nb", "1a", 0.6746, 0.6579, 0.9129], ["Nb", "1a", 0.9595, 0.0029, 0.242], ["O", "1a", -0.0444, 0.4827, 0.0257], ["O", "1a", -0.0262, 0.6017, 0.5139], ["O", "1a", 0.1798, 0.6573, 0.1544], ["O", "1a", 0.1062, 0.561, 0.6908], ["O", "1a", 0.1881, 0.1486, 0.172], ["O", "1a", 0.183, 0.0841, 0.6084], ["O", "1a", 0.2042, 0.8321, 0.3335], ["O", "1a", 0.4235, 0.7991, 0.8219], ["O", "1a", 0.4478, 0.1344, 0.4617], ["O", "1a", 0.4353, 0.4959, -0.0177], ["O", "1a", 0.4486, -0.0107, 0.0032], ["O", "1a", 0.5107, 0.4988, 0.5396], ["O", "1a", 0.5915, 0.138, 0.6695], ["O", "1a", 0.6663, 0.1804, 0.1331], ["O", "1a", 0.8889, 0.3195, 0.8617], ["O", "1a", 0.739, 0.8681, 0.2793], ["O", "1a", 0.8759, 0.8077, 0.8755], ["O", "1a", 0.7629, 0.3327, 0.3022]], "relaxed_in": "r²SCAN", "starting_structure": "a calculated one from the Materials Project"}, "ground_state": {"method": "r²SCAN", "program": "dft", "energy_above_hull_meV_per_atom": 37, "magnetic_order": "none"}, "notes_on_the_results": {"notes": ["Without the coupling, neither edge is a threefold level that lies clear of the other bands, so no split-off energy is given.", "Spins at the valence edge: the band's two branches lie within 1 meV of each other. Near the zone-boundary point k = (0.5, 0.5, 0.5) they have no splitting that is linear in k, or one with a coefficient under 0.05 eV Å. The fit gives about 0.013, which is too small to be resolved here.", "Spins at the conduction edge: the band's two branches lie within 1 meV of each other. Near Γ they have no splitting that is linear in k, or one with a coefficient under 0.05 eV Å. The fit gives about 0.035, which is too small to be resolved here.", "The remaining notes are on the crystal's structure and ground state.", "The crystal's relaxation moved far from the starting structure.", "Started from a learned potential's guess instead, DFT relaxes the crystal into another form, with space group P-1 and 14.47 Å³ per atom, which is 8 meV per atom lower.", "The crystal lies 37 meV per atom above another structure of this formula, one from the Materials Project in space group P6_3/m."]}, "run_times": {"this_property": ["r²SCAN+SOC single point with band energies (30 atoms, 24 k-points, with a search for the band edges over many further k-points): 2.5 min on 16 vCPUs (AMD EPYC)."]}}